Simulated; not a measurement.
{"material": "amorphous SiO₂/largely crystalline HfO₂ with an oxide layer of 50% Dy and 50% Pr", "family": "dipole layers between amorphous silica and largely crystalline hafnia", "design": {"dopant": "Pr", "codopant": "Dy", "share": 50}, "added_cations_1e14_per_cm2": {"Dy": 3.63, "Pr": 3.63}, "method": "Learned potentials made this structure. NEP89 quenched the two films, and PET-MAD relaxed them, and then, with every mass set to 25 u, melted the middle of the stack at 5000 K, held it at 3200 K for 4.5 ps, cooled it to 1400 K in 9 ps and then to 100 K, and relaxed it. r²SCAN in our DFT code at 500 eV (PAW, Γ point, dipole correction) then relaxed it for up to 12 steps, towards 0.12 eV/Å. Atoms tagged 0 stayed where the potentials put them, and those tagged 2 moved as one body. The undoped stacks' and crystalline oxides' values were calculated beforehand in our DFT code, with the same PAW files. A threshold shift is the vacuum step of a blank, which is the same stack with a layer of HfO₂, less this stack's. The learned potential is poor for open 4f shells, so it melted Y in place of Dy, and only the DFT relaxation tells the two apart. There Dy is trivalent, with its 4f electrons held in the core, so their levels are left out of the gap. The learned potential is poor for open 4f shells, so it melted La in place of Pr, and only the DFT relaxation tells the two apart. There Pr is trivalent, with its 4f electrons held in the core, so their levels are left out of the gap.", "check_against_measurements": "This method missed its check: for six elements, differences between mean shifts were 0.32 V off, where 0.25 was allowed and predicting no change gives 0.44. That supports a large change's direction, and not its size. The other quantities are unchecked. Measured with Dy alone, in other stacks: about −0.25 V from a 1 nm cap, of which an unknown share reached the interface (Van Elshocht et al., Journal of Vacuum Science and Technology B 27, 209, 2009). No measured shift was compared for Pr.", "limits": "There is no silicon channel, gate metal or fixed charge, and the layer was put at the interface by hand. The potentials have no explicit long-range electrostatics. PET-MAD's energies favour large dipoles more than r²SCAN's do, so it probably exaggerates differences between layers. The slab's free faces can set its gap. The melt's height is fixed by an assumed volume for each oxide, which the added thickness mostly repeats.", "note": "This is one small glass. Its step scatters from glass to glass by 0.6 to 1.2 V, depending on the layer, so only the mean of many is a prediction. A state's shares are as our DFT code divides it among the atoms, and another division would give other shares.", "caution": "Some of these results are doubtful; see the notes after them.", "zero_of_the_shifts": "The blank only adds HfO₂ to HfO₂, which should shift nothing, yet its vacuum step lies 0.26 ± 0.05 V from that of the stack with no layer, for an unknown cause. So the zero of these shifts is unsure by about that much, and those from the blank were mostly more negative than the measured ones.", "threshold_shift_of_all_cells_V": {"mean": -0.549, "standard_error": 0.068, "cells": 128, "mean_from_the_stack_with_no_layer": -0.284}, "r2SCAN": {"vacuum_step_hafnia_less_silica_eV": -0.855, "slab_gap_eV": 4.244, "highest_filled_state_shares": {"Si": 0.0, "O": 0.95, "Hf": 0.03, "Pr": 0.01, "Dy": 0.0}, "lowest_empty_state_shares": {"Si": 0.07, "O": 0.61, "Hf": 0.06, "Pr": 0.13, "Dy": 0.14}, "threshold_shift_V": -0.653, "largest_force_left_eV_per_angstrom": 0.098, "dopants": {"Dy": {"effective_coordination_number": 4.89, "oxygen_bond_angstrom": 2.244, "share_of_its_oxygens_on_Si": 0.53, "share_of_its_oxygens_on_Hf": 0.53}, "Pr": {"effective_coordination_number": 5.66, "oxygen_bond_angstrom": 2.411, "share_of_its_oxygens_on_Si": 0.48, "share_of_its_oxygens_on_Hf": 0.62}}, "Si_O_Si_bridges": 41, "oxygens_on_one_Si": 14, "O_O_bonds": 0}, "structure_from_the_learned_potentials": {"cell_angstrom": [10.5, 10.5, 29.0], "elements": "Si O O O O O O Si O Si O O Si O Si Si O O O O O O O Si O Si Si Si O Si O O Si O Si O O O Si Si O O O O O O Si Si O O O O O O Si Si O O O O O Si Si O O O O Si O Si O Si O Hf Hf O Hf Hf Hf O O Hf Hf O O Hf Hf O Hf O O O O O O O Hf O Hf Hf O O O Hf O O O O O O Hf O O Hf O O O Hf O O O Hf O O O Hf O Hf O O O O O O O Hf Hf O Hf Hf O O O O O Pr Pr Dy O Dy O O Pr Pr O Dy O O O O Dy O O O", "tags": "00010101010100010110011010101001110000010110100111100011001011001011111012222121222122121121212221111221221122111111122222211221112121211221211111111111111111111111", "positions_angstrom": [[4.192, 7.309, 6.454], [10.113, 2.678, 7.13], [5.676, 0.878, 5.332], [2.66, 5.418, 10.764], [7.445, 2.252, 6.838], [4.034, 5.475, 13.02], [2.158, 2.069, 6.609], [5.141, 9.348, 11.607], [2.629, 6.923, 6.227], [1.165, 1.107, 12.393], [1.363, 6.406, 8.555], [0.098, 5.326, 10.611], [7.486, 5.762, 8.789], [6.693, 7.176, 8.676], [5.198, 10.013, 6.152], [8.912, 0.225, 9.805], [8.448, 8.192, 6.588], [7.638, 5.218, 10.295], [0.816, 9.986, 12.28], [10.499, 6.681, 6.187], [5.989, 3.708, 5.465], [3.444, 2.577, 10.927], [1.146, 7.738, 10.822], [3.377, 1.341, 7.405], [9.249, 8.467, 11.761], [1.363, 6.176, 6.927], [8.095, 9.582, 12.3], [5.959, 2.256, 6.215], [5.078, 0.53, 11.661], [1.162, 3.162, 7.291], [6.44, 9.789, 7.173], [2.348, 3.984, 18.074], [1.352, 6.177, 10.146], [10.423, 10.073, 9.928], [8.837, 1.728, 7.435], [5.156, 6.067, 6.095], [8.263, 9.516, 8.991], [6.666, 4.734, 7.835], [5.213, 7.354, 9.292], [10.342, 2.914, 14.777], [4.788, 8.552, 5.548], [4.752, 2.495, 13.422], [4.897, 6.353, 10.452], [4.737, 2.256, 7.315], [8.254, 0.349, 11.264], [1.644, 3.34, 8.846], [6.424, 5.077, 6.241], [5.73, 0.099, 16.584], [7.164, 5.871, 12.752], [2.733, 1.019, 12.868], [5.455, 1.27, 17.707], [8.926, 6.031, 8.105], [8.643, 1.626, 9.043], [3.774, 10.405, 6.821], [4.091, 1.714, 12.173], [6.905, 4.64, 11.665], [4.245, 7.67, 8.052], [7.83, 5.786, 5.74], [5.176, 8.82, 10.078], [1.404, 4.589, 6.604], [0.815, 2.544, 16.013], [0.183, 9.004, 11.109], [8.938, 6.659, 6.595], [8.978, 0.225, 6.823], [8.409, 10.22, 13.706], [2.813, 1.052, 8.902], [7.801, 3.434, 12.234], [2.23, 2.216, 9.888], [1.05, 1.754, 10.913], [4.153, 5.313, 11.45], [6.62, 8.957, 12.235], [8.029, 9.513, 7.381], [3.955, 8.787, 12.496], [9.458, 1.24, 23.241], [4.211, 9.073, 22.14], [0.712, 7.634, 23.664], [5.96, 1.238, 23.241], [0.91, 7.957, 18.339], [9.458, 6.489, 23.24], [4.221, 9.414, 19.985], [2.46, 7.956, 21.847], [7.708, 9.076, 22.143], [2.46, 6.486, 23.237], [4.199, 4.418, 19.92], [0.706, 5.193, 23.606], [0.71, 3.822, 22.138], [0.712, 2.595, 18.169], [7.704, 5.196, 23.613], [2.509, 0.106, 19.499], [0.751, 9.255, 20.005], [7.711, 2.388, 23.667], [7.605, 9.226, 19.958], [5.96, 2.708, 21.852], [2.716, 6.823, 18.405], [7.711, 7.637, 23.668], [4.209, 7.634, 23.666], [7.708, 3.826, 22.141], [4.18, 2.904, 16.186], [9.486, 5.072, 19.55], [7.548, 8.03, 18.148], [5.005, 6.138, 15.652], [2.46, 2.706, 21.846], [4.208, 2.385, 23.666], [4.37, 4.4, 14.8], [7.705, 10.446, 23.616], [9.448, 10.486, 21.656], [8.054, 6.367, 19.082], [0.677, 1.247, 19.688], [0.712, 2.384, 23.665], [2.455, 10.482, 21.655], [2.288, 5.302, 19.565], [5.719, 6.956, 18.437], [0.414, 2.056, 13.447], [4.127, 2.901, 18.238], [4.212, 1.508, 19.81], [0.633, 7.003, 13.681], [7.729, 4.056, 20.045], [0.71, 9.072, 22.139], [9.458, 7.96, 21.852], [5.955, 10.485, 21.656], [0.706, 10.443, 23.608], [4.21, 3.823, 22.139], [2.456, 5.232, 21.654], [2.446, 4.579, 15.096], [0.514, 6.452, 19.661], [5.96, 6.486, 23.24], [5.954, 5.235, 21.654], [6.134, 5.307, 19.493], [2.337, 9.339, 17.885], [0.159, 6.815, 16.869], [4.21, 10.443, 23.611], [10.213, 4.511, 14.469], [5.961, 7.959, 21.852], [5.892, 4.004, 18.041], [9.447, 5.236, 21.655], [5.848, 0.195, 19.585], [9.42, 0.099, 19.456], [9.459, 2.71, 21.852], [2.46, 1.236, 23.238], [1.158, 6.026, 15.355], [4.209, 5.192, 23.61], [6.574, 3.958, 14.988], [2.513, 1.475, 17.886], [0.71, 3.911, 20.01], [9.466, 9.029, 18.064], [2.723, 1.162, 15.547], [9.598, 5.747, 12.462], [6.974, 6.122, 14.979], [5.382, 4.183, 11.32], [4.107, 7.858, 17.07], [9.631, 3.925, 17.908], [4.474, 9.97, 15.807], [7.701, 2.621, 17.382], [9.473, 10.073, 15.745], [7.659, 1.195, 19.34], [2.22, 8.567, 13.734], [2.577, 7.443, 15.511], [6.96, 0.686, 15.756], [8.912, 2.251, 15.093], [7.77, 7.785, 16.176], [7.085, 2.136, 13.841], [6.07, 9.465, 17.743], [1.144, 10.046, 14.992], [9.689, 1.144, 17.651]]}, "structure_after_r2SCAN": {"cell_angstrom": [10.5, 10.5, 29.0], "elements": "Si O O O O O O Si O Si O O Si O Si Si O O O O O O O Si O Si Si Si O Si O O Si O Si O O O Si Si O O O O O O Si Si O O O O O O Si Si O O O O O Si Si O O O O Si O Si O Si O Hf Hf O Hf Hf Hf O O Hf Hf O O Hf Hf O Hf O O O O O O O Hf O Hf Hf O O O Hf O O O O O O Hf O O Hf O O O Hf O O O Hf O O O Hf O Hf O O O O O O O Hf Hf O Hf Hf O O O O O Pr Pr Dy O Dy O O Pr Pr O Dy O O O O Dy O O O", "tags": "00010101010100010110011010101001110000010110100111100011001011001011111012222121222122121121212221111221221122111111122222211221112121211221211111111111111111111111", "positions_angstrom": [[4.192, 7.309, 6.454], [10.113, 2.678, 7.13], [5.676, 0.878, 5.332], [2.692, 5.389, 10.731], [7.445, 2.252, 6.838], [4.084, 5.325, 13.002], [2.158, 2.069, 6.609], [5.094, 9.269, 11.612], [2.629, 6.923, 6.227], [1.134, 1.0, 12.359], [1.363, 6.406, 8.555], [0.123, 5.242, 10.568], [7.486, 5.762, 8.789], [6.693, 7.176, 8.676], [5.198, 10.013, 6.152], [8.916, 0.22, 9.808], [8.448, 8.192, 6.588], [7.659, 5.168, 10.28], [0.848, 9.881, 12.23], [10.499, 6.681, 6.187], [5.989, 3.708, 5.465], [3.416, 2.528, 10.942], [1.161, 7.682, 10.811], [3.377, 1.341, 7.405], [9.236, 8.386, 11.689], [1.363, 6.176, 6.927], [8.078, 9.478, 12.245], [5.959, 2.256, 6.215], [5.03, 0.445, 11.678], [1.162, 3.162, 7.291], [6.44, 9.789, 7.173], [2.212, 3.628, 18.015], [1.36, 6.125, 10.142], [10.421, 10.041, 9.909], [8.837, 1.728, 7.435], [5.156, 6.067, 6.095], [8.263, 9.516, 8.991], [6.666, 4.734, 7.835], [5.213, 7.354, 9.292], [10.241, 2.656, 14.768], [4.788, 8.552, 5.548], [4.78, 2.417, 13.364], [4.933, 6.343, 10.46], [4.737, 2.256, 7.315], [8.244, 0.297, 11.265], [1.644, 3.34, 8.846], [6.424, 5.077, 6.241], [5.621, -0.221, 16.528], [7.15, 5.706, 12.738], [2.686, 0.997, 12.897], [5.343, 0.941, 17.657], [8.926, 6.031, 8.105], [8.643, 1.626, 9.043], [3.774, 10.405, 6.821], [4.049, 1.637, 12.167], [6.886, 4.521, 11.608], [4.245, 7.67, 8.052], [7.83, 5.786, 5.74], [5.124, 8.815, 10.06], [1.404, 4.589, 6.604], [0.727, 2.264, 15.982], [0.173, 8.932, 11.063], [8.938, 6.659, 6.595], [8.978, 0.225, 6.823], [8.382, 10.066, 13.67], [2.813, 1.052, 8.902], [7.765, 3.294, 12.174], [2.211, 2.201, 9.888], [1.032, 1.701, 10.899], [4.18, 5.262, 11.42], [6.596, 8.87, 12.171], [8.029, 9.513, 7.381], [3.92, 8.685, 12.501], [9.328, 0.841, 23.189], [4.08, 8.674, 22.088], [0.581, 7.235, 23.612], [5.828, 0.839, 23.19], [0.787, 7.572, 18.297], [9.328, 6.09, 23.188], [4.1, 9.03, 19.921], [2.33, 7.557, 21.796], [7.577, 8.677, 22.091], [2.329, 6.087, 23.185], [4.072, 4.034, 19.859], [0.575, 4.794, 23.555], [0.579, 3.423, 22.086], [0.578, 2.229, 18.129], [7.574, 4.797, 23.561], [2.38, -0.274, 19.449], [0.632, 8.865, 19.962], [7.58, 1.989, 23.615], [7.49, 8.822, 19.905], [5.829, 2.309, 21.8], [2.609, 6.456, 18.377], [7.58, 7.238, 23.616], [4.078, 7.235, 23.614], [7.577, 3.427, 22.089], [4.061, 2.602, 16.127], [9.348, 4.68, 19.498], [7.418, 7.673, 18.119], [4.927, 5.827, 15.682], [2.329, 2.307, 21.794], [4.077, 1.986, 23.614], [4.298, 4.116, 14.772], [7.574, 10.048, 23.564], [9.317, 10.088, 21.604], [7.937, 5.934, 18.893], [0.544, 0.862, 19.642], [0.581, 1.985, 23.613], [2.324, 10.083, 21.603], [2.158, 4.925, 19.512], [5.596, 6.628, 18.442], [0.284, 1.845, 13.412], [4.005, 2.556, 18.177], [4.084, 1.133, 19.759], [0.554, 6.736, 13.625], [7.597, 3.685, 20.004], [0.579, 8.673, 22.087], [9.327, 7.562, 21.8], [5.824, 10.086, 21.604], [0.575, 10.044, 23.556], [4.078, 3.424, 22.087], [2.325, 4.833, 21.602], [2.364, 4.257, 14.917], [0.378, 6.06, 19.595], [5.829, 6.087, 23.188], [5.823, 4.836, 21.602], [6.013, 4.935, 19.436], [2.212, 8.966, 17.842], [0.095, 6.45, 16.794], [4.079, 10.044, 23.559], [10.114, 4.248, 14.438], [5.83, 7.56, 21.8], [5.777, 3.65, 17.99], [9.316, 4.837, 21.603], [5.708, -0.163, 19.536], [9.299, -0.285, 19.404], [9.328, 2.311, 21.8], [2.329, 0.838, 23.187], [1.107, 5.721, 15.267], [4.078, 4.793, 23.558], [6.556, 3.684, 14.997], [2.388, 1.111, 17.844], [0.58, 3.52, 19.953], [9.359, 8.646, 18.027], [2.579, 0.83, 15.537], [9.55, 5.464, 12.433], [6.88, 5.866, 14.956], [5.376, 4.112, 11.199], [3.992, 7.541, 17.068], [9.489, 3.532, 17.865], [4.341, 9.697, 15.755], [7.568, 2.25, 17.302], [9.336, 9.716, 15.739], [7.535, 0.8, 19.284], [2.141, 8.294, 13.688], [2.527, 7.128, 15.434], [6.871, 0.372, 15.721], [8.81, 2.008, 15.1], [7.688, 7.532, 16.132], [7.065, 1.929, 13.766], [5.938, 9.12, 17.674], [1.016, 9.711, 14.944], [9.57, 0.76, 17.586]]}, "notes_on_the_results": {"known_limit": "Where our DFT code holds a lanthanide's 4f shell in the core, it uses pslibrary's PAW files with an added f projector. That projector was set by agreement with VASP, so a repeat in VASP isn't wholly independent. "}, "run_times": ["melt and quench of 2 cells with the learned potential PET-MAD, 64 runs (164 atoms): 3,172 to 6,674 s each on 4 vCPUs (AMD EPYC, Intel Xeon).", "r²SCAN relaxation in our DFT code, 128 runs (164 atoms): 151 to 1,107 s each on 16 vCPUs (AMD EPYC, Intel Xeon).", "HSE06 single point in our DFT code, 4 runs (164 atoms): 592 to 872 s each on 16 vCPUs (AMD EPYC, Intel Xeon)."]}